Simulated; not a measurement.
{"formula": "K2EuWO4(PO4)", "space_group": "Ibca", "property": "magnetic ground state among collinear orders", "method": {"name": "r²SCAN", "program": "dft", "known_error": "On compounds whose moments are Eu's in our tests, it told rightly whether a magnet has a net moment or is an antiferromagnet in 40 of 65, gave a net moment to 25 of the 51 antiferromagnets, and gave moments to all 6 that have no magnetic order. Its competing phases and elements may have used any of our builds. Put on one zero, their energies agreed within 0.13 meV per atom in nine of ten, but about one magnetic run in fifty ended in another state."}, "notes": ["The moments are spins alone, and a site's is that within a sphere whose radius is about 0.4 of its atom's shortest bond.", "The values with spin–orbit coupling rest on a further run, with no atom moved and the spins started along c. All the others leave it out.", "r²SCAN puts Eu's filled 4f levels too high, which narrows the gap of a compound of divalent Eu or closes it, and its volume can be 5% too small. It also binds trivalent Eu too weakly, by about 0.6 eV for each Eu atom beyond its usual error, in our test against measurement.", "Beside the open 4f shell of trivalent Ce, Eu or Yb, the gap in r²SCAN usually opens at the 4f levels, and was 4 to 8 times too narrow in our tests on five oxides."], "caution": "Some of these results are doubtful; see the notes after them.", "structure": {"cell": {"a": 7.006, "b": 12.322, "c": 19.738}, "sites": [["K", "16f", 0.0341, 0.0775, 0.1562], ["Eu", "8d", 0.25, 0.3279, 0], ["W", "8e", 0, 0.25, 0.3322], ["P", "8d", 0.25, 0.0731, 0], ["O", "16f", 0.065, 0.1371, 0.7819], ["O", "16f", 0.0807, 0.1517, 0.0117], ["O", "16f", 0.2025, 0.215, 0.3835], ["O", "16f", 0.2204, 0.0011, 0.5613]], "relaxed_in": "r²SCAN", "starting_structure": "a measured one from the Crystallography Open Database"}, "values": {"magnetic_order": "ferromagnetic", "kind_of_order_is_decided_in_this_method": false, "net_moment_μB_per_formula_unit": 6.0, "magnetisation_T": 0.33, "site_moments_μB": {"Eu": 5.96}, "with_spin_orbit": {"sizes_of_spin_moments_μB": {"Eu": 5.93}, "net_spin_moment_μB_per_formula_unit": 5.98}, "without_it_on_the_same_k_points": {"sizes_of_spin_moments_μB": {"Eu": 5.96}, "net_spin_moment_μB_per_formula_unit": 6.0}, "list_of_orders": [{"order": "spins opposed in none of the Eu–Eu pairs at 4.00 Å, none at 6.16 Å and all at 10.05 Å", "energy_meV_per_magnetic_atom": 0.0}, {"order": "parallel spins", "energy_meV_per_magnetic_atom": 0}, {"order": "spins opposed in half of the Eu–Eu pairs at 4.00 Å, none at 6.16 Å and half at 10.05 Å", "energy_meV_per_magnetic_atom": 0.3}, {"order": "spins opposed in all of the Eu–Eu pairs at 4.00 Å, none at 6.16 Å and none at 10.05 Å", "energy_meV_per_magnetic_atom": 0.4}]}, "ground_state": {"method": "r²SCAN", "program": "dft", "energy_above_hull_meV_per_atom": 0}, "notes_on_the_results": {"notes": ["By their coarse meshes of k-points, the list's energies can be several meV off.", "The lowest orders that were compared lie within 1 meV per magnetic atom of each other, so in this method the crystal would order only below about 10 K, if at all, unless other pairs of spins couple more strongly.", "Its Eu has a moment of about 6 μB, which marks it as trivalent, or nearly so. The real trivalent ion has no moment in its ground state, since its orbital moment, which is left out here, cancels its spin. r²SCAN also puts its one empty majority-spin 4f level at or just above the Fermi level, which closes any real gap or makes it far too narrow.", "The magnetic order is undecided, since the lowest states are too close to rank with confidence. One of them has opposed spins and no net moment, and the values are for another.", "This is the lowest state found from 13 collinear starts. The list's distances and energies, per Eu, are from rougher runs with fewer k-points, on the structure relaxed from parallel spins. With the full k-points, and relaxed only where that promised a gain, the best other state lies within 0.1 meV per Eu of it. In the rougher runs, an opposed order at +0.4 meV per Eu has a gap in r²SCAN that is 0.12 eV wider than parallel spins'. The list leaves out further states, from +0.4 up."]}}